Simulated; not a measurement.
{"formula": "Ba3Sb2O", "space_group": "Pbam", "property": "effective masses", "method": {"name": "r²SCAN+rVV10 without spin–orbit coupling or phonons, as the bare bands' conductivity masses, averaged over each edge's carriers at 300 K", "program": "The DFT code and BoltzTraP2 26.3.1", "known_error": "In our tests against HSE06 with spin–orbit coupling, r²SCAN's mean masses were 8% off for the electrons of 12 semiconductors and 13% off for the holes of nine, which were mostly too light."}, "notes": ["A carrier's mass is the harmonic mean over directions.", "The distance to the next band is the least at one k-point, among the states within 0.1 eV of the edge.", "Spin–orbit coupling on its heavy atoms can change the masses markedly.", "Coordinates of k are in the reciprocal axes of the conventional cell.", "The remaining notes are on the crystal's structure and ground state.", "Without spin–orbit coupling, a narrow gap in r²SCAN+rVV10 of a compound of Sb, Te, Hg or Tl can be too wide as well as too narrow."], "structure": {"cell": {"a": 12.45, "b": 12.689, "c": 5.087}, "sites": [["Ba", "4g", 0.0289, 0.1734, 0], ["Ba", "4g", 0.1812, 0.5157, 0], ["Ba", "4h", 0.2445, 0.7391, 0.5], ["Sb", "4h", 0.0121, 0.3879, 0.5], ["Sb", "4h", 0.1121, 0.9785, 0.5], ["O", "4g", 0.2299, 0.1942, 0]], "relaxed_in": "r²SCAN+rVV10", "starting_structure": "a measured one from the Crystallography Open Database"}, "values": {"electron_mass_mₑ": 0.7, "electron_masses_by_direction_mₑ": {"along b": 0.35, "along c": 1.1, "along a": 1.9}, "electron_density_of_states_mass_mₑ": 1.9, "effective_density_of_conduction_states_at_300_K_per_cm3": 6.8e+19, "conduction_bottom_at": "near k = (0.31, 0.44, 0.01)", "distance_to_the_next_conduction_band_eV": 0.0, "hole_mass_mₑ": 0.87, "hole_masses_by_direction_mₑ": {"along c": 0.43, "along a": 1.5, "along b": 2.1}, "hole_density_of_states_mass_mₑ": 1.3, "effective_density_of_valence_states_at_300_K_per_cm3": 3.9e+19, "valence_top_at": "Γ", "distance_to_the_next_valence_band_eV": 0.0}, "ground_state": {"method": "r²SCAN+rVV10", "program": "dft", "energy_above_hull_meV_per_atom": 0, "magnetic_order": "none"}, "run_times": {"this_property": ["r²SCAN+rVV10 single point with band energies, 7 runs (24 atoms, 32 k-points): from 13 s (bands at 1 k-point) to 94 s (bands at 233 k-points) on 16 vCPUs (AMD EPYC), summing to 6.6 min.", "BoltzTraP2, band interpolation and Boltzmann transport (24 atoms, 10 bands, 599 irreducible k-points): 9 s on 4 vCPUs (AMD EPYC).", "Together these used 1.8 vCPU-hours."]}}